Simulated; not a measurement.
{"formula": "Sr3Ca3SnS8", "space_group": "R-3m", "property": "electric field gradients and quadrupole couplings", "method": {"name": "r²SCAN+rVV10", "program": "dft", "known_error": "In our tests on 74 crystals, 83 quadrupole couplings of various elements lay typically 10% from the measured ones, and within 25% four times in five, though small ones can be far off."}, "notes": ["The gradients are for atoms at rest. Vzz is the tensor's principal value of largest size. A coupling is the size of eQVzz/h, for the isotope's tabulated quadrupole moment Q (Stone, IAEA, INDC(NDS)-0833, 2021). A site's number counts its element's sites in the structure's order.", "Spin–orbit coupling is left out, which can move the gradients at and beside Sn. In our tests it moved some heavy elements' by next to nothing, and Bi's in Bi₂Se₃ by over half.", "The remaining notes are on the crystal's structure and ground state.", "The gap in r²SCAN+rVV10 is typically 20 to 30% too narrow, by our tests."], "caution": "Some of these results are doubtful; see the notes after them.", "values": {"sites": {"Sr": {"Vzz_1e21_V_per_m2": -3.04, "asymmetry": 0.98, "isotope": "87Sr", "quadrupole_coupling_size_MHz": 22.5, "highest_NQR_line_MHz": 3.43}, "Ca": {"Vzz_1e21_V_per_m2": 1.15, "asymmetry": 0.62, "isotope": "43Ca", "quadrupole_coupling_size_MHz": 1.13, "highest_NQR_line_MHz": 0.233}, "Sn": {"Vzz_1e21_V_per_m2": 0.52, "asymmetry": 0.0}, "S1": {"Vzz_1e21_V_per_m2": 0.39, "asymmetry": 0.0, "Vzz_axis": "along c", "isotope": "33S", "quadrupole_coupling_size_MHz": 0.662, "highest_NQR_line_MHz": 0.331}, "S2": {"Vzz_1e21_V_per_m2": 9.36, "asymmetry": 0.05, "Vzz_axis": "towards a neighbouring Sn", "isotope": "33S", "quadrupole_coupling_size_MHz": 15.7, "highest_NQR_line_MHz": 7.86}}}, "structure": {"cell": {"a": 8.135, "c": 20.4}, "sites": [["Sr", "9d", 0.5, 0, 0.5], ["Ca", "9e", 0.5, 0, 0], ["Sn", "3a", 0, 0, 0], ["S", "6c", 0, 0, 0.2545], ["S", "18h", 0.1533, 0.8467, 0.0721]], "relaxed_in": "r²SCAN+rVV10", "starting_structure": "a calculated one from the Alexandria database"}, "ground_state": {"method": "r²SCAN+rVV10", "program": "dft", "energy_above_hull_meV_per_atom": 38, "magnetic_order": "none"}, "notes_on_the_results": {"notes": ["By Löwdin's projections, S1's p orbital along the axis of Vzz holds 1.63 electrons, and the two across it 1.64 each on average; S2's p orbital along the axis of Vzz holds 1.46 electrons, and the two across it 1.69 each on average. These counts move charge from anions to cations, so they compare only between sites with like neighbours, and to about 0.03 electron. In our tests such counts followed large changes of a gradient, but not always those of about 10%.", "Where the asymmetry is near 1, Vzz's sign and axis say little."]}, "run_times": {"this_property": ["r²SCAN+rVV10 single point with electric field gradients (15 atoms, 5×5×5 k-mesh): 18 s on 4 vCPUs (AMD EPYC).", "r²SCAN+rVV10 single point (15 atoms, 5×5×5 k-mesh): 27 s on 4 vCPUs (AMD EPYC).", "Together these used 3.0 vCPU-minutes."]}}